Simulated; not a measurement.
{"material": "amorphous SiO₂/largely crystalline HfO₂ with an oxide layer of 50% Mg and 50% Sr", "family": "dipole layers between amorphous silica and largely crystalline hafnia", "design": {"dopant": "Mg", "codopant": "Sr", "share": 50}, "added_cations_1e14_per_cm2": {"Mg": 3.63, "Sr": 3.63}, "method": "Learned potentials made this structure. NEP89 quenched the two films, and PET-MAD relaxed them, and then, with every mass set to 25 u, melted the middle of the stack at 5000 K, held it at 3200 K for 4.5 ps, cooled it to 1400 K in 9 ps and then to 100 K, and relaxed it. r²SCAN at 500 eV (PAW, Γ point, dipole correction) then relaxed it for up to 12 steps, towards 0.12 eV/Å. Atoms tagged 0 stayed where the potentials put them, and those tagged 2 moved as one body. The undoped stacks' and crystalline oxides' values were calculated beforehand in the DFT code, with the same PAW files. A threshold shift is the vacuum step of a blank, which is the same stack with a layer of HfO₂, less this stack's.", "check_against_measurements": "This method missed its check: for six elements, differences between mean shifts were 0.32 V off, where 0.25 was allowed and predicting no change gives 0.44. That supports a large change's direction, and not its size. The other quantities are unchecked. Measured with Sr alone, in other stacks: the most negative of five caps of unknown dose (Kirsch et al., Applied Physics Letters, 2008), whose shifts were 0.25 to 0.6 V in size (Sivasubramani et al., VLSI Symposium 2007).", "limits": "There is no silicon channel, gate metal or fixed charge, and the layer was put at the interface by hand. The potentials have no explicit long-range electrostatics. PET-MAD's energies favour large dipoles more than r²SCAN's do, so it probably exaggerates differences between layers. The slab's free faces can set its gap. The melt's height is fixed by an assumed volume for each oxide, which the added thickness mostly repeats.", "note": "This is one small glass. Its step scatters from glass to glass by 0.6 to 1.2 V, depending on the layer, so only the mean of many is a prediction. A state's shares are as the DFT code divides it among the atoms, and another division would give other shares.", "zero_of_the_shifts": "The blank only adds HfO₂ to HfO₂, which should shift nothing, yet its vacuum step lies 0.26 ± 0.05 V from that of the stack with no layer, for an unknown cause. So the zero of these shifts is unsure by about that much, and those from the blank were mostly more negative than the measured ones.", "threshold_shift_of_all_cells_V": {"mean": -0.717, "standard_error": 0.08, "cells": 128, "mean_from_the_stack_with_no_layer": -0.452}, "r2SCAN": {"vacuum_step_hafnia_less_silica_eV": -1.655, "slab_gap_eV": 4.068, "highest_filled_state_shares": {"Si": 0.03, "O": 0.95, "Hf": 0.0, "Sr": 0.0, "Mg": 0.01}, "lowest_empty_state_shares": {"Si": 0.0, "O": 0.4, "Hf": 0.59, "Sr": 0.01, "Mg": 0.0}, "threshold_shift_V": 0.262, "largest_force_left_eV_per_angstrom": 0.093, "dopants": {"Mg": {"effective_coordination_number": 4.2, "oxygen_bond_angstrom": 2.015, "share_of_its_oxygens_on_Si": 0.61, "share_of_its_oxygens_on_Hf": 0.44}, "Sr": {"effective_coordination_number": 4.73, "oxygen_bond_angstrom": 2.505, "share_of_its_oxygens_on_Si": 0.61, "share_of_its_oxygens_on_Hf": 0.44}}, "Si_O_Si_bridges": 42, "oxygens_on_one_Si": 12, "O_O_bonds": 0}, "structure_from_the_learned_potentials": {"cell_angstrom": [10.5, 10.5, 28.0], "elements": "Si O O O O O O O O O Si Si O Si O O O O O Si O O Si Si Si O O Si O O O O O Si Si Si Si O O O Si O Si O O Si O Si O O O O O O O Si Si O O Si O Si Si O O Si O O O O O Si Hf Hf O Hf Hf O O O Hf O Hf O O O O O O O O O O O Hf Hf O O O O O O O O O O O Hf O O O Hf O Hf Hf O Hf O O Hf O Hf Hf O O Hf O O Hf O O Hf Hf O Hf O O O Hf O Hf O O Hf Sr O Mg O O O Mg Sr Mg Sr O Mg Sr O O O", "tags": "0100100000001111101000011001101000111101010101101010101100100110000111101112121222122222222111221122211212211212121112121222111221112121111212211111111111111111", "positions_angstrom": [[1.001, 0.464, 6.019], [0.791, 9.117, 9.643], [0.733, 9.462, 5.392], [10.414, 1.648, 5.677], [7.111, 6.403, 11.683], [9.079, 9.995, 8.356], [3.467, 5.588, 7.231], [7.79, 6.24, 5.031], [2.524, 7.428, 5.406], [0.857, 7.606, 7.344], [3.625, 1.691, 6.482], [9.263, 5.832, 5.613], [2.902, 9.195, 12.39], [10.263, 7.102, 13.217], [8.894, 3.718, 14.337], [9.774, 5.542, 12.673], [4.7, 5.554, 10.785], [1.061, 4.887, 7.58], [0.492, 7.683, 11.842], [0.24, 6.236, 7.974], [2.949, 3.075, 6.969], [9.174, 3.035, 7.71], [0.988, 7.881, 5.741], [10.124, 3.981, 13.317], [3.082, 5.533, 10.628], [4.939, 6.402, 5.083], [7.831, 2.153, 5.653], [9.658, 1.377, 11.712], [10.465, 6.55, 9.573], [4.55, 7.909, 7.163], [5.555, 1.475, 10.311], [6.599, 3.22, 7.71], [0.977, 0.293, 7.625], [2.572, 4.368, 7.843], [7.147, 1.016, 10.526], [0.047, 10.409, 8.964], [7.593, 3.798, 15.307], [7.471, 9.834, 10.336], [10.41, 6.859, 5.021], [5.113, 7.972, 11.877], [3.802, 6.824, 6.198], [7.969, 2.09, 9.657], [9.294, 2.764, 6.087], [8.03, 4.71, 9.498], [5.089, 1.95, 5.815], [5.748, 6.778, 10.952], [2.768, 4.385, 9.475], [7.906, 3.385, 8.688], [8.003, 1.227, 11.912], [3.947, 0.714, 7.716], [2.548, 5.434, 12.131], [9.305, 6.053, 7.238], [10.33, 0.947, 10.228], [6.349, 5.993, 7.193], [10.053, 2.97, 12.028], [4.386, 9.478, 11.815], [7.565, 9.588, 8.687], [6.233, 4.165, 5.256], [6.986, 5.31, 15.304], [6.339, 5.727, 5.586], [6.504, 0.295, 8.461], [4.95, 0.479, 9.091], [0.98, 7.678, 10.302], [2.498, 0.951, 5.571], [7.126, 8.416, 7.668], [6.422, 2.822, 6.123], [9.533, 4.225, 5.361], [2.451, 6.998, 10.101], [5.84, 7.366, 9.474], [0.964, 6.967, 14.263], [4.324, 9.87, 10.153], [5.906, 7.376, 7.898], [1.914, 2.857, 18.789], [8.626, 2.892, 18.718], [7.036, 1.557, 18.885], [8.83, 6.942, 22.55], [5.453, 7.903, 18.886], [1.826, 8.196, 20.966], [7.225, 6.821, 18.58], [1.83, 0.222, 21.161], [3.579, 9.608, 21.45], [5.329, 8.196, 20.968], [5.388, 2.716, 18.782], [0.082, 5.792, 22.974], [3.579, 2.986, 22.921], [8.829, 5.47, 21.164], [0.079, 8.232, 22.923], [5.328, 2.946, 20.965], [7.075, 2.984, 22.92], [7.079, 8.235, 22.925], [3.58, 0.545, 22.974], [7.2, 10.335, 15.39], [3.798, 2.028, 14.267], [2.382, 6.729, 16.93], [3.58, 4.357, 21.45], [0.079, 9.607, 21.452], [0.94, 3.976, 14.203], [5.041, 6.734, 17.08], [0.08, 2.984, 22.919], [7.078, 0.545, 22.979], [1.83, 2.947, 20.965], [0.164, 9.335, 19.279], [1.628, 1.204, 17.655], [3.58, 5.795, 22.977], [3.594, 6.83, 19.23], [8.828, 8.197, 20.968], [5.331, 0.221, 21.16], [0.099, 10.351, 17.309], [2.169, 4.063, 17.205], [5.328, 5.471, 21.161], [3.587, 9.402, 19.325], [7.079, 9.607, 21.454], [3.985, 7.104, 14.427], [1.831, 6.942, 22.548], [3.587, 0.158, 17.682], [5.175, 4.104, 17.35], [7.174, 0.02, 17.431], [8.828, 0.22, 21.165], [0.117, 10.223, 15.428], [5.33, 1.692, 22.548], [8.22, 3.816, 16.9], [8.829, 1.693, 22.55], [5.329, 6.942, 22.55], [7.078, 5.796, 22.974], [0.054, 6.85, 18.488], [5.343, 0.957, 14.714], [7.061, 9.323, 19.285], [0.08, 0.545, 22.975], [1.83, 1.694, 22.548], [0.026, 3.62, 19.137], [2.076, 9.161, 17.267], [1.817, 7.896, 18.836], [7.078, 4.358, 21.449], [5.255, 9.192, 17.37], [0.08, 4.358, 21.449], [3.667, 1.659, 19.039], [7.047, 4.096, 19.313], [9.021, 8.002, 13.691], [8.888, 7.928, 18.893], [1.832, 5.472, 21.158], [3.734, 8.042, 16.079], [3.575, 8.236, 22.92], [8.828, 2.946, 20.966], [3.643, 5.345, 17.811], [0.353, 5.44, 16.276], [3.545, 4.11, 19.404], [6.735, 5.345, 17.336], [3.791, 10.066, 15.529], [6.58, 2.61, 14.934], [8.804, 9.103, 17.314], [9.072, 9.991, 14.257], [1.926, 0.441, 13.917], [2.564, 7.316, 13.022], [6.66, 7.316, 13.954], [5.316, 1.22, 17.055], [8.721, 5.651, 10.908], [3.314, 4.285, 14.163], [10.212, 0.439, 12.873], [9.111, 1.189, 17.642], [5.229, 10.4, 12.882]]}, "structure_after_r2SCAN": {"cell_angstrom": [10.5, 10.5, 28.0], "elements": "Si O O O O O O O O O Si Si O Si O O O O O Si O O Si Si Si O O Si O O O O O Si Si Si Si O O O Si O Si O O Si O Si O O O O O O O Si Si O O Si O Si Si O O Si O O O O O Si Hf Hf O Hf Hf O O O Hf O Hf O O O O O O O O O O O Hf Hf O O O O O O O O O O O Hf O O O Hf O Hf Hf O Hf O O Hf O Hf Hf O O Hf O O Hf O O Hf Hf O Hf O O O Hf O Hf O O Hf Sr O Mg O O O Mg Sr Mg Sr O Mg Sr O O O", "tags": "0100100000001111101000011001101000111101010101101010101100100110000111101112121222122222222111221122211212211212121112121222111221112121111212211111111111111111", "positions_angstrom": [[1.001, 0.464, 6.019], [0.811, 9.095, 9.627], [0.733, 9.462, 5.392], [10.414, 1.648, 5.677], [7.129, 6.272, 11.675], [9.079, 9.995, 8.356], [3.467, 5.588, 7.231], [7.79, 6.24, 5.031], [2.524, 7.428, 5.406], [0.857, 7.606, 7.344], [3.625, 1.691, 6.482], [9.263, 5.832, 5.613], [2.926, 9.067, 12.219], [10.337, 6.982, 13.132], [9.073, 3.501, 14.125], [9.868, 5.444, 12.558], [4.7, 5.469, 10.793], [1.061, 4.887, 7.58], [0.623, 7.62, 11.813], [0.24, 6.236, 7.974], [2.949, 3.075, 6.969], [9.174, 3.035, 7.71], [0.988, 7.881, 5.741], [10.25, 3.86, 13.068], [3.092, 5.484, 10.546], [4.939, 6.402, 5.083], [7.831, 2.153, 5.653], [9.643, 1.361, 11.579], [10.479, 6.543, 9.571], [4.55, 7.909, 7.163], [5.504, 1.44, 10.295], [6.599, 3.22, 7.71], [0.977, 0.293, 7.625], [2.572, 4.368, 7.843], [7.105, 0.999, 10.511], [0.058, 10.371, 8.928], [7.719, 3.47, 15.015], [7.45, 9.811, 10.328], [10.41, 6.859, 5.021], [5.17, 7.885, 11.821], [3.802, 6.824, 6.198], [7.93, 2.092, 9.661], [9.294, 2.764, 6.087], [8.026, 4.727, 9.459], [5.089, 1.95, 5.815], [5.783, 6.669, 10.929], [2.798, 4.308, 9.445], [7.906, 3.385, 8.688], [7.998, 1.194, 11.875], [3.947, 0.714, 7.716], [2.452, 5.353, 11.989], [9.305, 6.053, 7.238], [10.338, 0.935, 10.132], [6.349, 5.993, 7.193], [10.052, 2.961, 11.734], [4.415, 9.351, 11.667], [7.565, 9.588, 8.687], [6.233, 4.165, 5.256], [7.096, 4.971, 15.068], [6.339, 5.727, 5.586], [6.504, 0.295, 8.461], [4.947, 0.451, 9.054], [1.043, 7.652, 10.254], [2.498, 0.951, 5.571], [7.126, 8.416, 7.668], [6.422, 2.822, 6.123], [9.533, 4.225, 5.361], [2.502, 6.958, 9.99], [5.865, 7.279, 9.464], [1.002, 6.8, 14.202], [4.356, 9.765, 10.029], [5.906, 7.376, 7.898], [1.954, 2.346, 18.436], [8.682, 2.374, 18.383], [7.082, 1.048, 18.554], [8.873, 6.365, 22.19], [5.474, 7.402, 18.524], [1.869, 7.62, 20.606], [7.253, 6.316, 18.259], [1.872, -0.355, 20.8], [3.622, 9.032, 21.089], [5.371, 7.62, 20.608], [5.425, 2.207, 18.424], [0.125, 5.216, 22.613], [3.622, 2.409, 22.56], [8.872, 4.893, 20.804], [0.122, 7.655, 22.562], [5.37, 2.369, 20.604], [7.118, 2.408, 22.56], [7.121, 7.658, 22.565], [3.623, -0.031, 22.614], [7.236, 9.95, 15.09], [3.846, 1.81, 14.192], [2.413, 6.238, 16.634], [3.622, 3.78, 21.089], [0.122, 9.03, 21.092], [1.099, 3.736, 13.888], [5.056, 6.262, 16.74], [0.122, 2.407, 22.558], [7.121, -0.032, 22.619], [1.872, 2.37, 20.604], [0.191, 8.778, 18.933], [1.657, 0.7, 17.32], [3.622, 5.218, 22.616], [3.637, 6.287, 18.912], [8.871, 7.62, 20.608], [5.374, -0.356, 20.8], [0.142, 9.826, 16.969], [2.197, 3.569, 16.882], [5.371, 4.894, 20.801], [3.644, 8.849, 18.953], [7.121, 9.03, 21.094], [4.028, 6.754, 14.127], [1.873, 6.365, 22.188], [3.601, -0.329, 17.351], [5.226, 3.616, 17.002], [7.232, -0.475, 17.127], [8.871, -0.356, 20.805], [0.163, 9.832, 15.101], [5.372, 1.115, 22.188], [8.316, 3.371, 16.602], [8.872, 1.116, 22.189], [5.371, 6.365, 22.19], [7.12, 5.219, 22.614], [0.074, 6.309, 18.152], [5.388, 0.715, 14.522], [7.104, 8.798, 18.936], [0.122, -0.032, 22.614], [1.873, 1.117, 22.187], [0.074, 3.109, 18.816], [2.074, 8.664, 16.945], [1.844, 7.345, 18.49], [7.12, 3.781, 21.089], [5.316, 8.711, 17.0], [0.123, 3.781, 21.088], [3.7, 1.144, 18.702], [7.083, 3.568, 18.957], [9.055, 7.864, 13.48], [8.923, 7.402, 18.536], [1.874, 4.895, 20.797], [3.726, 7.62, 15.782], [3.618, 7.659, 22.559], [8.871, 2.37, 20.605], [3.685, 4.836, 17.468], [0.38, 4.938, 16.008], [3.602, 3.576, 19.042], [6.784, 4.838, 17.067], [3.785, 9.677, 15.251], [6.728, 2.28, 14.608], [8.837, 8.588, 16.954], [9.07, 9.849, 13.965], [1.956, 0.295, 13.738], [2.551, 7.194, 12.857], [6.762, 7.156, 13.943], [5.362, 0.766, 16.753], [8.761, 5.619, 10.863], [3.483, 4.085, 13.806], [10.235, 0.46, 12.747], [9.167, 0.678, 17.335], [5.257, 10.319, 12.666]]}, "run_times": ["melt and quench of 2 cells with the learned potential PET-MAD, 64 runs (160 atoms): 1,977 to 6,755 s each on 4 vCPUs (AMD EPYC, Intel Xeon).", "r²SCAN relaxation, 128 runs (160 atoms): 87 to 1,146 s each on 16 vCPUs (AMD EPYC, Intel Xeon).", "HSE06 single point, 4 runs (160 atoms): 406 to 487 s each on 16 vCPUs (AMD EPYC)."]}